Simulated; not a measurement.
{"formula": "SrTe", "space_group": "Fm-3m", "property": "point defect", "of": {"defect": "I on Te's site"}, "method": {"name": "HSE06 supercell at one k-point, with the atoms held where r²SCAN+rVV10 left them after a search in PBEsol, and corrected for its size", "program": "VASP 6.6.1, with our DFT code for the band gap and the permittivities, and pydefect 0.10.1 for the correction", "known_error": "Twenty donors' levels were 0.13 eV from measured ones on average, but the eight deeper than 0.1 eV were 0.3 off and the worst 1.2."}, "notes": ["Charges from +1 to −1 were calculated, in a supercell of 54 atoms whose images lie 14.1 Å apart. There, at one mean-value k-point, away from Γ, VASP relaxed nine defect structures with PBEsol, and then, with r²SCAN+rVV10, the best at each charge that the defect held. A relaxation stops, often at its first step in the second functional, once it is predicted to gain under 4 meV more in the first or 8 meV in the second, and that gain is counted. One that runs out of steps may have up to 50 meV left. The size correction (after Kumagai and Oba) uses a static permittivity of 10.2.", "Only the nearest neighbours are listed, so longer bonds may be left out.", "The remaining notes are on the crystal's structure and ground state.", "The gap in r²SCAN+rVV10 is typically 20 to 30% too narrow, by our tests.", "With spin–orbit coupling a gap in r²SCAN+rVV10 is usually too narrow, so it needn't be nearer the real one than the gap without."], "caution": "Some of these results are doubtful; see the notes after them.", "structure": {"cell": {"a": 6.666}, "sites": [["Sr", "4a", 0, 0, 0], ["Te", "4b", 0.5, 0.5, 0.5]], "relaxed_in": "r²SCAN+rVV10", "starting_structure": "a calculated one from the Materials Project"}, "values": {"host_band_gap_eV": 2.45, "stable_charges": [1, 0], "transition_levels": [{"charges": "+1/0", "above_valence_band_eV": 2.4, "below_conduction_band_eV": 0.05, "kind": "shallow donor"}]}, "ground_state": {"method": "r²SCAN+rVV10", "program": "our DFT code", "energy_above_hull_meV_per_atom": 0, "magnetic_order": "none"}, "notes_on_the_results": {"notes": ["VASP then ran HSE06 on two of the defect's structures and on the perfect cell, with the atoms held. Those are the states that were stable in r²SCAN or might become so, and the hybrid hasn't tested any other charge. The valence-band top is the perfect cell's highest level, moved by r²SCAN's step from its k-point to the true top, and the gap of 2.4 eV is HSE06's by our DFT code. These values leave out spin–orbit coupling, which narrows the ground state's gap by 0.27 eV.", "As the Fermi level rises through the gap, the defect's charge goes from +1 to 0. (+1/0) is shallow: no deeper state of its electron was found, and a hydrogen-like model with a calculated band mass of 0.35 free-electron masses binds it by roughly 0.046 eV. No negative state was found to be stable in the gap.", "Counting from the valence-band top, the study from r²SCAN+rVV10's energies, in the same gap, has (+1/0) shallow, about 0.046 eV from the conduction-band bottom by a hydrogen-like model.", "At a charge of +1, it has 6 Sr at 3.47 Å, where Te had 6 Sr at 3.33 Å.", "In HSE06 some of the charge is in a band at a charge of 0, so that state is left out.", "At a charge of −1 the extra electrons spread widely from each of the search's usual starting structures that settled in PBEsol, whose conduction band lies too low. So three distorted starting structures were relaxed again at a k-point where that band lies 0.23 eV higher. None gave a settled structure with those electrons localised in the gap. A DX centre isn't ruled out.", "These further numbers aren't settled. A state at a charge of 0 isn't counted, since some of the charge is in a band. If it is counted, then by HSE06's own states, at +1 and 0, (+1/0) lies 0.16 eV inside the conduction band. The energy of so spread an electron depends on the cell. At its one k-point, the perfect crystal's lowest empty level lies 0.40 eV above the conduction-band bottom, and the electron gains up to 0.07 eV by exchange with itself.", "A shallow level's depth isn't the hybrid's own, since the model takes its mass and permittivity from the study in r²SCAN. HSE06 often makes so wide a gap too narrow, by a few tenths of an eV or, in the widest, by over 2 eV, so levels may lie further from one edge or both than is given, and one just inside the true gap may be missed."]}, "run_times": {"this_property": ["Our DFT code, r²SCAN single point, 2 runs (2 atoms): 5 s (8×8×8 k-mesh) and 6 s (5×5×5 k-mesh) on 4 vCPUs (AMD EPYC).", "Our DFT code, r²SCAN single point with band energies, 4 runs (2 atoms): from 4 s (5×5×5 k-mesh, bands at 6 k-points) to 6 s (5×5×5 k-mesh, bands at 12 k-points) on 4 vCPUs (AMD EPYC), summing to 21 s.", "Our DFT code, HSE06 single point with band energies (2 atoms, 5×5×5 k-mesh, bands at 1 k-point): 5 s on 16 vCPUs (AMD EPYC).", "Our DFT code, r²SCAN DFPT Γ-point phonons, permittivity and Born charges with their ground state (2 atoms, 6×6×6 k-mesh, further k-points of its own for the field's response): 11 s on 4 vCPUs (AMD EPYC).", "pydefect, finite-size charge corrections, 9 runs: 2 to 3 s each on 4 vCPUs (AMD EPYC), summing to 24 s.", "Its runs, timed or not, include those on the perfect crystal, and the semilocal search for the defect's structures."]}}